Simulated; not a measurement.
{"formula": "Rb2MoCl2F4", "space_group": "C2/m", "property": "effective masses", "method": {"name": "r²SCAN+U without spin–orbit coupling or phonons, as the bare bands' conductivity masses, averaged over each edge's carriers at 300 K", "program": "The DFT code and BoltzTraP2 26.3.1"}, "notes": ["A carrier's mass is the harmonic mean over directions.", "The distance to the next band is the least at one k-point, among the states within 0.1 eV of the edge.", "The moments are held in their order, which a real crystal may have lost at 300 K. Another order, even of nearly the same energy, can halve or double a heavy mass.", "Values are capped at 50 mₑ. A heavier mass is only rough, and the interpolation's noise can make it far too light.", "These masses can depend strongly on the U, and with the same U two codes differed by a quarter in one of our tests. Real carriers in such a crystal may hop as small polarons, which are left out.", "The remaining notes are on the crystal's structure and ground state.", "The gap in r²SCAN+U may be too narrow, but a U on Mo or W can also open a gap in a crystal that is really a metal.", "r²SCAN+U can choose the wrong magnetic order, or give one to a crystal that really has none."], "caution": "Some of these results are doubtful; see the notes after them.", "structure": {"cell": {"a": 12.188, "b": 6.234, "c": 5.16, "beta": 93.24}, "sites": [["Rb", "4i", 0.3597, 0, 0.3432], ["Mo", "2a", 0, 0, 0], ["Cl", "4i", 0.1828, 0, 0.8226], ["F", "8j", 0.0487, 0.2255, 0.2389]], "relaxed_in": "r²SCAN+U (U = 2.7 eV on Mo)", "starting_structure": "a calculated one, made by putting other elements into a structure from the Materials Project or the Crystallography Open Database and relaxing it with the learned potential PET-OMat"}, "values": {"electron_mass_mₑ": 21, "electron_masses_by_direction_mₑ": {"along b": 7.2, "along c": "over 50", "normal to the bc plane": "over 50"}, "electron_density_of_states_mass_mₑ": 14, "effective_density_of_conduction_states_at_300_K_per_cm3": 1.3e+21, "distance_to_the_next_conduction_band_of_its_spin_eV": 1.05, "hole_mass_mₑ": 18, "hole_masses_by_direction_mₑ": {"along b": 7.3, "along c": 35, "normal to the bc plane": "over 50"}, "hole_density_of_states_mass_mₑ": 10, "effective_density_of_valence_states_at_300_K_per_cm3": 8.1e+20, "distance_to_the_next_valence_band_of_its_spin_eV": 0.0}, "ground_state": {"method": "r²SCAN+U", "program": "dft", "energy_above_hull_meV_per_atom": 0, "magnetic_order": "antiferromagnetic", "kind_of_order_is_decided_in_this_method": false}, "notes_on_the_results": {"notes": ["Electrons: 7.16 mₑ along b, 280 along c and 20000 normal to the bc plane, with a harmonic mean of 20.9. Their density-of-states mass, with all bands and valleys, is 14.1 mₑ. At the edge's own wavevector, the next band of its spin lies 1.05 eV higher. Among the states within 0.1 eV of the edge, that vertical distance is no smaller.", "Holes: 7.35 mₑ along b, 35.3 along c and 440 normal to the bc plane, with a harmonic mean of 18.0. Their density-of-states mass, with all bands and valleys, is 10.1 mₑ. At the edge's own wavevector, the next band of its spin lies 0.14 eV lower. Among the states within 0.1 eV of the edge, that vertical distance falls to zero.", "The magnetic cell is twice as large as the crystal's primitive cell. That folds the bands, so the next band can be the same one, brought from another wavevector.", "The remaining notes are on the crystal's structure and ground state.", "The magnetic order is undecided, since the lowest states are too close to rank with confidence.", "The gap depends on the order: in r²SCAN+U and on the same k-points, another state, with a net moment of 2.0 μB per formula unit, has a gap that is 0.12 eV narrower."], "on_the_method": {"known_error": "We have no test on magnets or on bands as narrow as its electrons' and holes', whose masses depend strongly on the functional and the U, and whose real carriers often hop as small polarons."}}, "run_times": {"this_property": ["r²SCAN+U single point with band energies, 4 runs (18 atoms, 96 k-points, spin-polarised): from 27 s (bands at 45 k-points) to 70 s (bands at 320 k-points) on 16 vCPUs (Intel Xeon), summing to 3.2 min.", "BoltzTraP2, band interpolation and Boltzmann transport (18 atoms, 6 bands, 153 irreducible k-points): 3 s on 4 vCPUs (AMD EPYC).", "Together these used 51 vCPU-minutes."]}}